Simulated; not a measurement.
{"material": "Al0.75Sc0.25N with Y on 8.33% of the cation sites, as a (0001) film at +3% biaxial strain", "series": ["Wurtzites with 4 Y on cation sites, in a cell of 48 formula units, as a film at +3% strain: the host changes", "Al0.75Sc0.25N with 4 X on cation sites, in a cell of 48 formula units, as a film at +3% strain: the element X changes", "Al0.75Sc0.25N with 4 Y on cation sites, in a cell of 48 formula units, as a film: the strain changes", "Al0.75Sc0.25N with n Y on cation sites, in a cell of 48 formula units, as a film at +3% strain: the number n changes"], "method": "Plane-wave PAW DFT in our DFT code, with static nuclei, in a neutral periodic cell of 48 formula units, Al32Sc12Y4N48. Structures were searched with the learned potential PET-MAD, which also proposed the steps, and relaxed on r²SCAN+rVV10's forces at the k-point (¼, ¼, ¼). Values in r²SCAN, PBEsol and LDA are each relaxed again in that functional, on its own lattice, and HSE06's are single points on the r²SCAN+rVV10 structures. Energies, gaps and charges are taken on four k-points that include Γ, after a search for lower electronic states, which also tries spin in the main method, and in the others if the gap is narrow. A gap is between the last filled and the first empty level there, a defect's included. The smooth cutoff is centred at 570 eV, or 510 eV in HSE06. The film is a bulk cell with no surfaces, whose plane is held at this strain from the same composition's stress-free wurtzite phase (positive is tensile). Its height is free. The cations are in one fixed quasi-random arrangement. Coordinations are Hoppe's effective ones, with their weighted bond lengths. The layered structure is the wurtzite's own cell, relaxed with each column's mean buckling held at zero, so it needn't be a minimum. Two cells' levels are lined up by the mean electrostatic potential at their N atoms. There is no vibrational, surface or interface energy.", "known_errors": ["The checks against measurements give mean differences, for r²SCAN+rVV10 unless another method is named. Our marks were set beforehand. A value's is in brackets, and changes between compositions or stresses have to be within 50% of their size, with 80% going the right way.", "The lattice constant a, against AlScN and GaScN films: 0.8% off on 13 values (mark 1%); the changes are 31% off; 9 of 9 go the right way. This met our marks.", "The ratio c/a, against AlScN, AlBN, GaScN and ZnMgO films: 0.9% off on 20 values (mark 1.5%); the changes are 33% off; 12 of 12 go the right way. This met our marks.", "The HSE06 gap, against AlScN, AlBN, AlYN and ZnMgO films: 12% off on 13 values (mark 10%); the changes are 39% off; 7 of 8 go the right way. This missed our marks.", "The dopant's share past which rock salt is lower than wurtzite, against where it first appears in films: 33% off on 4 values (mark 25%). This missed our marks. It's 49% against 35 to 40% in AlScN, 37% against 58% in ZnMgO, and 19% against 30% in AlCrN.", "Other dopants weren't checked, nor the effects of vacancies or strain.", "VASP's r²SCAN+rVV10 differs by 1% on 7 energies (of 339 meV per formula unit on average).", "In undoped crystals, on 33 energies (of 350 meV per formula unit on average), the differences from the RPA are 3% for r²SCAN+rVV10, 5% for r²SCAN, 9% for PBEsol, 6% for LDA and 4% for HSE06.", "A doped cell's stress-free phases are searched twice, the second time harder. So a lower form may remain.", "Another quasi-random arrangement of the dopants changed 36 energies between phases by 5% on average, and 27 meV per formula unit at most."], "energy_over_the_wurtzite_phase_meV_per_formula_unit": {"layered hexagonal (held flat)": {"r²SCAN+rVV10": 111.1, "r²SCAN": 120.6, "PBEsol": 76.0, "LDA": 70.6, "HSE06": 109.3, "methods_agree_on_the_sign": "yes"}}, "lowest_of_these": {"r²SCAN+rVV10": "wurtzite", "r²SCAN": "wurtzite", "PBEsol": "wurtzite", "LDA": "wurtzite", "HSE06": "wurtzite"}, "changes": {"from": "Al0.75Sc0.25N with Y on 8.33% of the cation sites, as a (0001) film at 0% biaxial strain", "the layered hexagonal (held flat) phase's energy over the wurtzite phase's, in meV per formula unit": {"r²SCAN+rVV10": -163.8, "r²SCAN": -162.8, "PBEsol": -154.2, "LDA": -158.1, "HSE06": -161.2, "methods_agree_on_the_sign": "yes"}, "the wurtzite phase's gap, in eV": {"r²SCAN+rVV10": -0.55, "r²SCAN": -0.52, "PBEsol": -0.63, "LDA": -0.65, "HSE06": -0.59, "methods_agree_on_the_sign": "yes"}, "the wurtzite phase's last filled and first empty levels, in eV": {"HSE06": [0.4, -0.2]}}, "phases": {"wurtzite": {"search": "PET-MAD relaxed 17 starts, of which 17 kept this phase, and r²SCAN+rVV10 refined 1.", "r²SCAN+rVV10": {"a_A": 3.382, "c_A": 4.843, "c_over_a": 1.432, "mean_u": 0.4134, "least_and_most_buckling_of_a_column_A": [0.16, 0.54], "volume_per_cation_site_A3": 23.99, "by_element": {"Al": {"coordination": 3.9, "bond_A": 1.931, "bader_charge_e": 2.49}, "Y": {"coordination": 4.3, "bond_A": 2.242, "bader_charge_e": 1.98}, "Sc": {"coordination": 4.1, "bond_A": 2.119, "bader_charge_e": 1.9}, "N": {"coordination": 3.7, "bond_A": 1.976, "bader_charge_e": -2.3}}, "mean_stress_in_the_plane_GPa": 7.7}, "r²SCAN": {"a_A": 3.385, "c_A": 4.865}, "PBEsol": {"a_A": 3.388, "c_A": 4.8}, "LDA": {"a_A": 3.364, "c_A": 4.744}, "gap_eV": {"r²SCAN+rVV10": 3.08, "r²SCAN": 3.14, "PBEsol": 2.54, "LDA": 2.48, "HSE06": 3.91}}, "layered hexagonal (held flat)": {"r²SCAN+rVV10": {"a_A": 3.382, "c_A": 4.427, "c_over_a": 1.309, "mean_u": 0.5, "least_and_most_buckling_of_a_column_A": [0.0, 0.0], "volume_per_cation_site_A3": 21.93, "by_element": {"Al": {"coordination": 4.1, "bond_A": 1.935, "bader_charge_e": 2.51}, "Y": {"coordination": 4.7, "bond_A": 2.198, "bader_charge_e": 1.94}, "Sc": {"coordination": 4.6, "bond_A": 2.091, "bader_charge_e": 1.87}, "N": {"coordination": 4.1, "bond_A": 1.981, "bader_charge_e": -2.3}}, "mean_stress_in_the_plane_GPa": -8.6}, "r²SCAN": {"a_A": 3.385, "c_A": 4.44}, "PBEsol": {"a_A": 3.388, "c_A": 4.407}, "LDA": {"a_A": 3.364, "c_A": 4.362}, "gap_eV": {"r²SCAN+rVV10": 1.87, "r²SCAN": 1.89, "PBEsol": 1.45, "LDA": 1.39, "HSE06": 2.63}, "last_filled_and_first_empty_levels'_shifts_from_the_wurtzite_phase_eV": {"HSE06": [0.89, -0.39]}}}, "r²SCAN+rVV10_structure_of_the_wurtzite_phase": {"cell_A": [[10.147, 0.0, 0.0], [0.0, 11.717, 0.0], [0.0, 0.0, 9.687]], "fractional_positions": {"Al": "0.9997 0.0022 0.0054; 0.1621 0.2468 0.0120; 0.9998 0.1579 0.2538; 0.1636 0.4030 0.2564; 0.9938 0.9980 0.5037; 0.1535 0.2437 0.4993; 0.9959 0.1522 0.7552; 0.0029 0.4897 0.0148; 0.1590 0.9230 0.2576; 0.9973 0.5049 0.5014; 0.1564 0.7564 0.5161; 0.9882 0.6716 0.7556; 0.1582 0.9215 0.7502; 0.3344 0.1720 0.2661; 0.5054 0.4067 0.2663; 0.5120 0.2440 0.5044; 0.3311 0.4938 0.0208; 0.5014 0.7597 0.0020; 0.5088 0.9255 0.2577; 0.5092 0.7589 0.5052; 0.5010 0.9164 0.7504; 0.8416 0.2397 0.0102; 0.6669 0.1599 0.2568; 0.6725 0.9975 0.5096; 0.8352 0.2327 0.4998; 0.6761 0.1572 0.7511; 0.8315 0.7624 0.0006; 0.8306 0.9264 0.2566; 0.6714 0.5074 0.5045; 0.8345 0.7554 0.5093; 0.6712 0.6853 0.7521; 0.8400 0.9172 0.7518", "Y": "0.1678 0.4141 0.7452; 0.0007 0.6738 0.2377; 0.8369 0.4054 0.7351; 0.6634 0.5072 0.9851", "Sc": "0.1643 0.7546 0.9753; 0.3257 0.0025 0.0043; 0.4978 0.2489 0.9921; 0.3324 0.9926 0.4826; 0.3290 0.1591 0.7307; 0.5001 0.4174 0.7261; 0.3358 0.6805 0.2370; 0.3313 0.5029 0.4723; 0.3420 0.6735 0.7356; 0.6718 0.9969 0.9878; 0.8319 0.4045 0.2488; 0.6640 0.6771 0.2474", "N": "0.9988 0.0004 0.2025; 0.1658 0.2412 0.2110; 0.9978 0.1577 0.4467; 0.1491 0.4071 0.4582; 0.9976 0.9960 0.6982; 0.1451 0.2303 0.6917; 0.0016 0.1636 0.9554; 0.1676 0.4145 0.9795; 0.0103 0.4849 0.2105; 0.1761 0.7754 0.1886; 0.9979 0.6714 0.4682; 0.1457 0.9111 0.4529; 0.9998 0.5218 0.6959; 0.1505 0.7580 0.7202; 0.9811 0.6565 0.9626; 0.1528 0.9293 0.9441; 0.3330 0.0068 0.2329; 0.5021 0.2461 0.2169; 0.3339 0.1794 0.4660; 0.5185 0.4089 0.4674; 0.3311 0.9820 0.7023; 0.5188 0.2369 0.7023; 0.3173 0.1726 0.9500; 0.4754 0.4170 0.9451; 0.3350 0.4843 0.2273; 0.5008 0.7733 0.1982; 0.3316 0.6914 0.4671; 0.5200 0.9152 0.4527; 0.3389 0.5088 0.6812; 0.5170 0.7624 0.6988; 0.3477 0.6579 0.9714; 0.4926 0.9127 0.9453; 0.6669 0.0038 0.2056; 0.8337 0.2282 0.2075; 0.6691 0.1586 0.4534; 0.8324 0.4128 0.4747; 0.6693 0.9950 0.7110; 0.8372 0.2172 0.6918; 0.6830 0.1715 0.9466; 0.8521 0.4002 0.9754; 0.6542 0.4965 0.2170; 0.8238 0.7751 0.1950; 0.6709 0.6711 0.4626; 0.8324 0.9184 0.4551; 0.6645 0.5242 0.7121; 0.8343 0.7582 0.7050; 0.6672 0.6969 0.9525; 0.8517 0.9164 0.9460"}}, "run_times": ["one phase's search with PET-MAD, and its r²SCAN+rVV10 relaxations in our DFT code, 2 runs (96 atoms): 111 to 178 s each on 8 vCPUs (AMD EPYC).", "one phase's r²SCAN+rVV10 relaxations in our DFT code as a clamped film, with starts and steps from PET-MAD (96 atoms): 254 s on 8 vCPUs (Intel Xeon).", "one route's r²SCAN+rVV10 relaxations and elastic bands in our DFT code, with starts and steps from PET-MAD (96 atoms): 623 s on 8 vCPUs (AMD EPYC).", "r²SCAN+rVV10 single points in our DFT code, with a search for lower electronic states and Bader charges (96 atoms): 385 s on 8 vCPUs (AMD EPYC).", "the phases, bands and saddle relaxed again in r²SCAN, in our DFT code, with steps from PET-MAD (96 atoms): 459 s on 8 vCPUs (Intel Xeon).", "r²SCAN single points in our DFT code, with a search for lower electronic states (96 atoms): 282 s on 8 vCPUs (Intel Xeon).", "the phases, bands and saddle relaxed again in PBEsol, in our DFT code, with steps from PET-MAD (96 atoms): 786 s on 8 vCPUs (Intel Xeon).", "PBEsol single points in our DFT code, with a search for lower electronic states (96 atoms): 82 s on 8 vCPUs (Intel Xeon).", "the phases, bands and saddle relaxed again in LDA, in our DFT code, with steps from PET-MAD (96 atoms): 534 s on 8 vCPUs (Intel Xeon).", "LDA single points in our DFT code, with a search for lower electronic states (96 atoms): 79 s on 8 vCPUs (Intel Xeon).", "HSE06 single points in our DFT code, with a search for lower electronic states (96 atoms): 815 s on 16 vCPUs (AMD EPYC)."]}